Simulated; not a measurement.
{"formula": "Na2CdCl4", "space_group": "Pbam", "property": "Seebeck coefficient against doping and temperature", "of": {"carriers": "electrons"}, "method": {"name": "Boltzmann equation at a constant relaxation time, on HSE06's bands with spin–orbit coupling, as our own script fitted them to its levels and r²SCAN's", "program": "The DFT code and BoltzTraP2 26.3.1", "known_error": "In our only tests with gaps over 1 eV in r²SCAN, on three oxides and TiCoSb, whose gaps reach 2.2 eV, it fell short of all 14 measured coefficients, typically by a third. Our checks add no k-points between the lines that a note describes, so a value can occasionally be off by several times what they show, above all where many bands cross near an edge, as in a supercell."}, "notes": ["Each mass is that of one parabolic band with as many electrons and the same conductivity or Seebeck coefficient.", "The values without an axis are for grains of all orientations side by side.", "While one sign of carrier conducts, the coefficient depends on how the relaxation time changes with energy, and not on its length. The second set of values has scattering in proportion to the density of states, which in doped crystals missed measurements by more, nearly always falling short, and sometimes had the wrong sign.", "The highest power factor is sought among the dopings of 10¹⁷ to 10²¹ per cm³ that give the coefficient the carriers' own sign, and leave the Fermi level within 0.5 eV of the gap.", "Doping only moves the Fermi level in the static crystal's bands, which is crude at 10²¹ per cm³. Phonon drag and polarons are left out, and whether the crystal can be so doped or so heated isn't calculated.", "The remaining notes are on the crystal's structure and ground state.", "The gap of a halide in r²SCAN is typically 25 to 35% too narrow, by our tests."], "caution": "Some of these results are doubtful; see the notes after them.", "values": {"net_doping_per_cm3": [1e+18, 1e+19, 1e+20, 1e+21], "seebeck_coefficient_microvolt_per_K": {"300 K": [-381, -192, -58, null], "600 K": [-471, -276, -109, null], "900 K": [-525, -328, -149, null]}, "seebeck_coefficient_with_scattering_by_density_of_states_microvolt_per_K": {"300 K": [-336, -152, -34, null], "600 K": [-422, -229, -71, null], "900 K": [-473, -277, -103, null]}, "seebeck_coefficient_by_axis_microvolt_per_K": {"a": {"300 K": [-380, -192, -57, null], "600 K": [-470, -275, -107, null], "900 K": [-523, -327, -147, null]}, "b": {"300 K": [-381, -192, -58, null], "600 K": [-470, -276, -108, null], "900 K": [-525, -328, -149, null]}, "c": {"300 K": [-381, -192, -59, null], "600 K": [-472, -277, -110, null], "900 K": [-526, -330, -151, null]}}, "conductivity_over_relaxation_time_1e18_per_ohm_m_s": {"300 K": [0.067, 0.66, 6.2, null], "600 K": [0.064, 0.64, 6.0, null], "900 K": [0.062, 0.61, 5.9, null]}, "conductivity_over_relaxation_time_by_axis_1e18_per_ohm_m_s": {"a": {"300 K": [0.061, 0.6, 5.6, null], "600 K": [0.058, 0.58, 5.4, null], "900 K": [0.056, 0.55, 5.2, null]}, "b": {"300 K": [0.066, 0.65, 6.1, null], "600 K": [0.063, 0.63, 5.9, null], "900 K": [0.061, 0.6, 5.8, null]}, "c": {"300 K": [0.073, 0.73, 6.9, null], "600 K": [0.071, 0.71, 6.7, null], "900 K": [0.069, 0.68, 6.6, null]}}, "fermi_level_above_the_conduction_band_bottom_eV": {"300 K": [-0.05, 0.02, 0.18, null], "600 K": [-0.15, -0.03, 0.17, null], "900 K": [-0.28, -0.1, 0.14, null]}, "conductivity_mass_in_electron_masses": {"300 K": [0.42, 0.43, 0.46, null], "600 K": [0.44, 0.44, 0.47, null], "900 K": [0.46, 0.46, 0.48, null]}, "seebeck_mass_in_electron_masses": {"300 K": [0.42, 0.42, 0.42, null], "600 K": [0.42, 0.42, 0.43, null], "900 K": [0.42, 0.43, 0.43, null]}, "highest_power_factor_over_relaxation_time_1e10_W_per_m_K2_s": {"300 K": 2.7, "600 K": 7.3, "900 K": 13}, "doping_at_that_power_factor_per_cm3": {"300 K": 2e+19, "600 K": 7e+19, "900 K": 1e+20}, "seebeck_coefficient_at_that_power_factor_microvolt_per_K": {"300 K": -135, "600 K": -134, "900 K": -136}, "gap_of_these_bands_eV": 5.11}, "structure": {"cell": {"a": 7.002, "b": 11.986, "c": 3.928}, "sites": [["Na", "4g", 0.0877, 0.3178, 0], ["Cd", "2b", 0, 0, 0.5], ["Cl", "4g", 0.2478, 0.0434, 0], ["Cl", "4h", 0.1254, 0.7964, 0.5]], "relaxed_in": "r²SCAN", "starting_structure": "a calculated one from the Materials Project"}, "ground_state": {"method": "r²SCAN", "program": "dft", "energy_above_hull_meV_per_atom": 5, "magnetic_order": "none"}, "notes_on_the_results": {"notes": ["The bands are r²SCAN's, corrected by a fit to HSE06's own levels at 38 k-points. Near the edges the fit misses a point that is left out of it by about 2 meV, on average.", "The bands have a gap of 5.11 eV, against a gap of 4.39 eV in r²SCAN with spin–orbit coupling.", "Within 0.3 eV of their bottom, the conduction bands have minima at Γ (one valley).", "The sums count the calculated bands' states within 1.2 eV of the band edges, with BoltzTraP2's limit on the Fermi function's argument (fd._FD_XMAX) set to 60. For the second set, our script finds the mean squared velocity at each energy in bins of 0.005 meV, on up to eight randomly shifted k-meshes.", "BoltzTraP2 interpolated the bands from 756 k-points that symmetry leaves distinct, and misses further points near the edges by about 1 meV. The crystal's lattice planes lie up to 12.0 Å apart, so each k-point near a band edge was put on a line of 16 across the zone, at right angles to those planes. As a check, the sums were repeated with lines of half as many, and with a Fourier series that is smoother from one line to the next, each time with other random shifts. That changes the given tables of Seebeck coefficients and conductivities by 2% or less, with a coefficient's size taken as at least 86 μV/K and at most 500.", "A null Seebeck coefficient at one doping is where the Fermi level would lie over 0.5 eV beyond the gap, which wasn't calculated.", "The remaining notes are on the crystal's structure and ground state.", "Learned potentials relaxed some other structures of this formula and put them higher, and DFT didn't calculate them, so one may still be lower."]}, "run_times": {"this_property": ["r²SCAN+SOC single point with band energies, 5 runs (14 atoms, 30 k-points): from 11 s (bands at 8 k-points) to 29 s (bands at 63 k-points) on 16 vCPUs (AMD EPYC), summing to 1.8 min.", "Gaussian-process model of a hybrid's correction to the bands, 3 runs: 2 s each on 4 vCPUs (Intel Xeon), summing to 6 s.", "HSE06+SOC single point with band energies, 3 runs (14 atoms, 18 k-points, light settings): from 47 s (bands at 9 k-points) to 52 s (bands at 12 k-points) on 32 vCPUs (AMD EPYC), summing to 2.5 min.", "r²SCAN+SOC single point with band energies, 6 runs (14 atoms, 30 k-points): from 35 s (bands at 99 k-points) to 98 s (bands at 100 k-points) on 16 vCPUs (Intel Xeon), summing to 6.1 min.", "BoltzTraP2, band interpolation and Boltzmann transport, 3 runs (14 atoms, 17 bands): from 22 s (411 irreducible k-points) to 27 s (756 irreducible k-points) on 4 vCPUs (Intel Xeon), summing to 72 s.", "BoltzTraP2, band interpolation and search for valleys (14 atoms, 17 bands, 164 irreducible k-points): 3 s on 4 vCPUs (Intel Xeon).", "Together these used 3.6 vCPU-hours."]}}